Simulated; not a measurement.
{"formula": "Mo2Sb3", "space_group": "C2/m", "property": "relaxed structure and formation energy", "method": {"name": "r²SCAN", "program": "dft", "known_error": "On compounds other than oxides and halides in our tests, it missed measured formation enthalpies by 0.06 eV per atom and volumes by 1.6% on average. Its competing phases and elements may have used any of our builds. Put on one zero, their energies agreed within 0.13 meV per atom in nine of ten, but about one magnetic run in fifty ended in another state."}, "notes": ["A learned potential took the relaxation's first steps, and DFT finished it. No distortion of lower symmetry was looked for, except any that an order of spins or orbitals brings, so the crystal may be unstable against one.", "The values with spin–orbit coupling rest on a further run, with no atom moved. All the others leave it out.", "The hull is built from a list of measured and predicted phases of these elements, in the same method. Most of those were relaxed by a learned potential and then loosely by DFT, which in a few left the potential's cell as it was.", "In our tests the cohesive energies of 22 transition metals missed by 0.4 eV per atom on average, and a compound carries its elements' errors in proportion.", "The states at the Fermi level are averaged over about 0.1 eV.", "A label such as Mo1 counts that element's sites, in the structure's order.", "The formation energy is relative to bcc Mo and rhombohedral Sb.", "Our list of phases has no other structure of this formula, so none was compared."], "values": {"formation_energy_eV_per_atom": 0.014, "energy_above_hull_meV_per_atom": 14, "cohesive_energy_eV_per_atom": 3.77, "band_gap_eV": 0.0, "states_at_fermi_level_per_eV_per_atom": 0.31, "unenhanced_sommerfeld_coefficient_mJ_per_K2_per_mol_of_atoms": 0.73, "density_g_per_cm3": 8.71, "volume_Å3_per_atom": 21.25, "magnetic_order": "none", "formation_energy_with_spin_orbit_eV_per_atom": 0.016, "band_gap_with_spin_orbit_eV": 0.0, "states_at_fermi_level_with_spin_orbit_per_eV_per_atom": 0.31, "dimensions_of_bonding": 3, "is_polar": false, "nearest_neighbours_Å": {"Mo–Sb": 2.69}, "neighbours": {"Mo1": "6 Sb at 2.72 to 2.80 Å and 2 Mo at 2.99 Å", "Mo2": "6 Sb at 2.69 to 2.80 Å and 2 Mo at 2.96 Å", "Sb1": "4 Mo (2 at 2.69, 1 at 2.75 and 1 at 2.79 Å)", "Sb2": "4 Mo (2 at 2.72 and 2 at 2.80 Å) and 1 Sb at 3.20 Å", "Sb3": "4 Mo (2 at 2.77 and 2 at 2.78 Å) and 1 Sb at 2.90 Å"}, "lowest_mixture_of_other_formulas": [{"formula": "Sb", "share_of_atoms": 0.6}, {"formula": "Mo", "share_of_atoms": 0.4}], "energy_above_that_mixture_meV_per_atom": 14}, "structure": {"cell": {"a": 14.531, "b": 3.414, "c": 10.452, "beta": 124.93}, "sites": [["Mo", "4i", 0.1557, 0, 0.3774], ["Mo", "4i", 0.2559, 0, 0.1202], ["Sb", "4i", 0.0787, 0, 0.8106], ["Sb", "4i", 0.3723, 0, 0.4453], ["Sb", "4i", 0.3863, 0, 0.8605]], "relaxed_in": "r²SCAN", "before_relaxation": {"source": "a calculated one from the Alexandria database", "space_group": "C2/m", "cell": {"a": 14.654, "b": 3.399, "c": 10.521, "beta": 125.13}, "sites": [["Mo", "4i", 0.1562, 0, 0.3781], ["Mo", "4i", 0.2564, 0, 0.1198], ["Sb", "4i", 0.0769, 0, 0.8094], ["Sb", "4i", 0.3722, 0, 0.4439], ["Sb", "4i", 0.3855, 0, 0.8606]]}}, "notes_on_the_results": {"notes": ["The relaxed crystal is itself among the listed phases, one built by analogy with a form of Mo₂As₃.", "No lower state came from starting with parallel or opposed spins."]}, "run_times": {"relaxation_and_ground_state": ["The learned potential PET-MAD, first guess at the structure, which DFT may not use (10 atoms): 11 s on 4 vCPUs (AMD EPYC).", "r²SCAN single point, 2 runs (10 atoms): 22 s (160 k-points, light settings) and 23 s (48 k-points, spin-polarised) on 4 vCPUs (Intel Xeon).", "r²SCAN single point, 9 runs: from 6 s (10 atoms, 160 k-points, spin-polarised, light settings) to 20 s (10 atoms, 450 k-points) on 16 vCPUs, summing to 2.0 min.", "r²SCAN relaxation (10 atoms, 225 k-points, 7 steps): 19 s on 16 vCPUs (Intel Xeon).", "r²SCAN single point with band energies (10 atoms, 240 k-points, bands at 320 k-points): 12 s on 16 vCPUs (AMD EPYC).", "r²SCAN single point with density of states (10 atoms, 108 k-points, 864-point k-mesh for the density of states): 11 s on 16 vCPUs (Intel Xeon).", "r²SCAN+SOC single point with density of states (10 atoms, 108 k-points, 864-point k-mesh for the density of states): 28 s on 16 vCPUs (AMD EPYC).", "Together these used 54 vCPU-minutes."]}}